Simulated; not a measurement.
{"formula": "Sr4Al6CrO16", "space_group": "I-4m2", "property": "large polarons", "method": {"name": "r²SCAN, by Fröhlich's model and Feynman's solution of it, from the band masses, the Born charges and the vibrations at Γ", "program": "dft", "known_error": "In our tests on six simple semiconductors and halides, the electrons' coupling lay within 20% of the value that follows from measurements in five (listed by Devreese, arXiv:cond-mat/0004497) and was half of it in CuCl (whose measured phonon we took from memory), and holes, edges of d or f bands and compounds of Pb, Bi or Po weren't tested."}, "notes": ["The remaining notes are on the crystal's structure and ground state.", "In a chromate or an alkali metal's vanadate, the gap in r²SCAN can be too wide, as four were by 15 to 23% in our tests."], "caution": "Some of these results are doubtful; see the notes after them.", "values": {"electron_frohlich_coupling": null, "electron_polaron_binding_meV": null, "electron_polaron_mass_m_e": null, "hole_frohlich_coupling": null, "hole_polaron_binding_meV": null, "hole_polaron_mass_m_e": null, "mean_longitudinal_polar_phonon_meV": null}, "structure": {"cell": {"a": 9.402, "c": 9.552}, "sites": [["Sr", "8g", 0.2435, 0.2435, 0], ["Al", "2a", 0, 0, 0], ["Al", "2b", 0, 0, 0.5], ["Al", "8i", 0.2485, 0, 0.2532], ["Cr", "2c", 0, 0.5, 0.25], ["O", "8h", 0.3388, 0.8388, 0.25], ["O", "8i", 0.1553, 0, 0.0966], ["O", "8i", 0.1635, 0, 0.4145], ["O", "8i", 0.3572, 0, 0.8507]], "relaxed_in": "r²SCAN", "starting_structure": "a calculated one from the Materials Project"}, "ground_state": {"method": "r²SCAN", "program": "dft", "energy_above_hull_meV_per_atom": 8, "magnetic_order": "none"}, "notes_on_the_results": {"notes": ["A vibration at Γ is imaginary, at 67i cm⁻¹, so the crystal would distort. That vibration's kinetic energy is 50% Sr and 50% O. The model can't be solved with that vibration. ε∞, which doesn't depend on the vibrations, is 2.64.", "The remaining notes are on the crystal's structure and ground state.", "The crystal lies 8 meV per atom above another structure of this formula, in space group Pna2_1."]}, "run_times": {"this_property": ["r²SCAN DFPT Γ-point phonons, permittivity and Born charges with their ground state (27 atoms, 32 k-points, further k-points of its own for the field's response): 57 s on 16 vCPUs (AMD EPYC).", "r²SCAN single point with band energies (27 atoms, 3×3×3 k-mesh, bands at 49 k-points): 20 s on 16 vCPUs (AMD EPYC).", "Together these used 21 vCPU-minutes."]}}